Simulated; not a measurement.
{"formula": "ZnCoP2O7", "space_group": "P-1", "property": "effective masses", "method": {"name": "r²SCAN+U without spin–orbit coupling or phonons, as the bare bands' conductivity masses, averaged over each edge's carriers at 300 K", "program": "The DFT code and BoltzTraP2 26.3.1"}, "notes": ["A carrier's mass is the harmonic mean over directions.", "The distance to the next band is the least at one k-point, among the states within 0.1 eV of the edge.", "The moments are held in their order, which a real crystal may have lost at 300 K. Another order, even of nearly the same energy, can halve or double a heavy mass.", "Values are capped at 50 mₑ. A heavier mass is only rough, and the interpolation's noise can make it far too light.", "These masses can depend strongly on the U, and with the same U two codes differed by a quarter in one of our tests. Real carriers in such a crystal may hop as small polarons, which are left out.", "The remaining notes are on the crystal's structure and ground state.", "In our tests on oxides, the gap in r²SCAN with a U missed measured ones by 0.5 eV on average, and was about as often too wide as too narrow.", "r²SCAN+U can choose the wrong magnetic order, or give one to a crystal that really has none."], "caution": "Some of these results are doubtful; see the notes after them.", "structure": {"cell": {"a": 6.155, "b": 6.373, "c": 6.713, "alpha": 67.73, "beta": 78.72, "gamma": 81.14}, "sites": [["Zn", "2i", 0.0589, 0.2218, 0.2842], ["Co", "2i", 0.3471, 0.4009, 0.7302], ["P", "2i", 0.1485, 0.709, 0.2688], ["P", "2i", 0.41, 0.8584, 0.8263], ["O", "2i", -0.0085, 0.5783, 0.2172], ["O", "2i", 0.0298, 0.8687, 0.3853], ["O", "2i", 0.2751, 0.7176, 0.762], ["O", "2i", 0.2596, 0.8805, 0.046], ["O", "2i", 0.3263, 0.5426, 0.386], ["O", "2i", 0.366, 0.2669, 0.1043], ["O", "2i", 0.4241, 0.1006, 0.678]], "relaxed_in": "r²SCAN+U (U = 2.3 eV on Co)", "starting_structure": "a calculated one from the Materials Project"}, "values": {"electron_mass_mₑ": "over 50", "electron_masses_by_direction_mₑ": {"at 13° from [1−10]": "over 50", "at 17° from c": "over 50", "at 20° from [110]": "over 50"}, "electron_density_of_states_mass_mₑ": 12, "effective_density_of_conduction_states_at_300_K_per_cm3": 1.1e+21, "distance_to_the_next_conduction_band_of_its_spin_eV": 0.0, "hole_mass_mₑ": 12, "hole_masses_by_direction_mₑ": {"at 11° from [111]": 9.3, "at 14° from [1−10]": 13, "at 18° from [01−1]": 17}, "hole_density_of_states_mass_mₑ": 9.2, "effective_density_of_valence_states_at_300_K_per_cm3": 7e+20, "distance_to_the_next_valence_band_of_its_spin_eV": 0.08}, "ground_state": {"method": "r²SCAN+U", "program": "dft", "energy_above_hull_meV_per_atom": 18, "magnetic_order": "antiferromagnetic"}, "notes_on_the_results": {"notes": ["Electrons: 59 mₑ at 13° from [1−10], 76 at 17° from c and 160 at 20° from [110], with a harmonic mean of 82. Their density-of-states mass, with all bands and valleys, is 12.4 mₑ. At the edge's own wavevector, the next band of its spin lies 0.06 eV higher. Among the states within 0.1 eV of the edge, that vertical distance falls to zero.", "The magnetic cell is twice as large as the crystal's primitive cell. That folds the bands, so the next band can be the same one, brought from another wavevector.", "The remaining notes are on the crystal's structure and ground state.", "The crystal lies 18 meV per atom above another structure of this formula, one from the Materials Project in space group P2_1/c."], "on_the_method": {"known_error": "We have no test on magnets or on bands as narrow as its electrons' and holes', whose masses depend strongly on the functional and the U, and whose real carriers often hop as small polarons."}}, "run_times": {"this_property": ["r²SCAN+U single point with band energies, 7 runs (44 atoms, 84 k-points, spin-polarised): from 42 s (bands at 1 k-point) to 3.3 min (bands at 268 k-points) on 16 vCPUs, summing to 14 min.", "BoltzTraP2, band interpolation and Boltzmann transport (44 atoms, 16 bands, 302 irreducible k-points): 5 s on 4 vCPUs (Intel Xeon).", "Together these used 3.6 vCPU-hours."]}}